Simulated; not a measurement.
{"formula": "Cs7Au5H2", "space_group": "Immm", "property": "electric field gradients and quadrupole couplings", "method": {"name": "r²SCAN", "program": "dft", "known_error": "These runs use's own PAW data, which differ from the ground state's."}, "notes": ["The gradients are for atoms at rest. Vzz is the tensor's principal value of largest size. A coupling is the size of eQVzz/h, for the isotope's tabulated quadrupole moment Q (Stone, IAEA, INDC(NDS)-0833, 2021). A site's number counts its element's sites in the structure's order.", "Spin–orbit coupling is left out, which can move the gradients at and beside Au. In our tests it moved some heavy elements' by next to nothing, and Bi's in Bi₂Se₃ by over half.", "Our tests had no ²H."], "caution": "Some of these results are doubtful; see the notes after them.", "structure": {"cell": {"a": 6.265, "b": 9.31, "c": 18.146}, "sites": [["Cs", "2a", 0, 0, 0], ["Cs", "4h", 0, 0.2093, 0.5], ["Cs", "8l", 0, 0.2792, 0.1846], ["Au", "2d", 0.5, 0, 0.5], ["Au", "4i", 0, 0, 0.3294], ["Au", "4j", 0.5, 0, 0.1344], ["H", "4g", 0, 0.3236, 0]], "relaxed_in": "r²SCAN", "starting_structure": "a calculated one, made by putting other elements into a structure from the Materials Project or the Crystallography Open Database and relaxing it with the learned potential PET-OMat"}, "values": {"sites": {"Cs1": {"Vzz_1e21_V_per_m2": -2.83, "asymmetry": 0.75, "isotope": "133Cs", "quadrupole_coupling_size_MHz": 0.235, "highest_NQR_line_MHz": 0.047}, "Cs2": {"Vzz_1e21_V_per_m2": -4.13, "asymmetry": 0.33, "isotope": "133Cs", "quadrupole_coupling_size_MHz": 0.343, "highest_NQR_line_MHz": 0.073}, "Cs3": {"Vzz_1e21_V_per_m2": -4.18, "asymmetry": 0.8, "isotope": "133Cs", "quadrupole_coupling_size_MHz": 0.346, "highest_NQR_line_MHz": 0.069}, "Au1": {"Vzz_1e21_V_per_m2": -80.4, "asymmetry": 0.16, "Vzz_axis": "along b (towards a neighbouring H)", "isotope": "197Au", "quadrupole_coupling_size_MHz": 1063, "highest_NQR_line_MHz": 534}, "Au2": {"Vzz_1e21_V_per_m2": 4.04, "asymmetry": 0.29, "Vzz_axis": "along b", "isotope": "197Au", "quadrupole_coupling_size_MHz": 53.4, "highest_NQR_line_MHz": 27.1}, "Au3": {"Vzz_1e21_V_per_m2": -6.84, "asymmetry": 0.1, "Vzz_axis": "along a", "isotope": "197Au", "quadrupole_coupling_size_MHz": 90.5, "highest_NQR_line_MHz": 45.3}, "H": {"Vzz_1e21_V_per_m2": 1.23, "asymmetry": 0.05, "isotope": "2H", "quadrupole_coupling_size_MHz": 0.085, "highest_NQR_line_MHz": 0.065}}}, "ground_state": {"method": "r²SCAN", "program": "dft", "energy_above_hull_meV_per_atom": 54, "magnetic_order": "none"}, "notes_on_the_results": {"notes": ["At Au2, a coarser mesh of k-points changes the gradient by 7%.", "By Löwdin's projections in the DFT code, Au1's d orbitals hold 9.63 electrons, and dxy + dx²−y² − (dxz + dyz)/2 − dz² is +0.24, with z along the axis of Vzz; Au2's d orbitals hold 9.81 electrons, and dxy + dx²−y² − (dxz + dyz)/2 − dz² is 0.00, with z along the axis of Vzz; Au3's d orbitals hold 9.83 electrons, and dxy + dx²−y² − (dxz + dyz)/2 − dz² is 0.00, with z along the axis of Vzz. These counts move charge from anions to cations, so they compare only between sites with like neighbours, and to about 0.03 electron. A positive imbalance makes Vzz more positive, but uneven p orbitals, which aren't counted, often outweigh it.", "The gradient at Au1, Au2 and Au3 is less sure than the known error says. Those of linear gold(I) were 11 to 38% too small, and those of square-planar gold(III) up to 1.9 mm/s off, most of all where the measured one is near zero.", "At Cs1, Cs2, Cs3 and H, a coarser mesh of k-points may change the gradient by up to a quarter, or by 0.04 × 10²¹ V/m² where it is small.", "Where the asymmetry is near 1, Vzz's sign and axis say little."]}, "run_times": {"this_property": ["r²SCAN single point with electric field gradients (14 atoms, 360 k-points): 41 s on 4 vCPUs (Intel Xeon).", "r²SCAN single point with electric field gradients on a coarser k-mesh as a check (14 atoms, 192 k-points): 55 s on 4 vCPUs (Intel Xeon).", "r²SCAN single point (14 atoms, 192 k-points): 36 s on 16 vCPUs (Intel Xeon).", "Together these used 16 vCPU-minutes."]}}